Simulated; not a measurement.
{"formula": "PtAu2Sn2Sb2", "space_group": "C2/m", "property": "relaxed structure and formation energy", "method": {"name": "r²SCAN", "program": "dft", "known_error": "On compounds other than oxides and halides in our tests, it missed measured formation enthalpies by 0.06 eV per atom and volumes by 1.6% on average. Its competing phases and elements may have used any of our builds. Put on one zero, their energies agreed within 0.13 meV per atom in nine of ten, but about one magnetic run in fifty ended in another state."}, "notes": ["A learned potential took the relaxation's first steps, and DFT finished it. No distortion of lower symmetry was looked for, except any that an order of spins or orbitals brings, so the crystal may be unstable against one.", "The values with spin–orbit coupling rest on a further run, with no atom moved. All the others leave it out.", "The hull is built from a list of measured and predicted phases of these elements, in the same method. Most of those were relaxed by a learned potential and then loosely by DFT, which in a few left the potential's cell as it was.", "In our tests the cohesive energies of 22 transition metals missed by 0.4 eV per atom on average, and a compound carries its elements' errors in proportion.", "The states at the Fermi level are averaged over about 0.1 eV.", "Our list of phases has no other structure of this formula, so none was compared.", "r²SCAN puts grey tin, the reference for Sn, about 0.1 eV per atom too far below white tin, the metal (against the real difference in Mehl et al., arXiv:2010.07168). So a metal's formation energy can be about 0.1 eV too high for each Sn atom, as our fit to measured intermetallics also finds, with a wide scatter. That changes its energy above the hull only where elemental Sn is a competing phase."], "structure": {"cell": {"a": 12.838, "b": 4.296, "c": 7.016, "beta": 122.46}, "sites": [["Pt", "2a", 0, 0, 0], ["Au", "4i", 0.2702, 0, 0.285], ["Sn", "4i", 0.373, 0, 0.0255], ["Sb", "4i", 0.1028, 0, 0.4525]], "relaxed_in": "r²SCAN", "before_relaxation": {"source": "a calculated one from the Alexandria database", "space_group": "C2/m", "cell": {"a": 13.01, "b": 4.351, "c": 7.036, "beta": 122.52}, "sites": [["Pt", "2a", 0, 0, 0], ["Au", "4i", 0.2713, 0, 0.2897], ["Sn", "4i", 0.3732, 0, 0.0242], ["Sb", "4i", 0.1005, 0, 0.4523]]}}, "values": {"formation_energy_eV_per_atom": -0.224, "energy_above_hull_meV_per_atom": 77, "cohesive_energy_eV_per_atom": 3.67, "band_gap_eV": 0.0, "states_at_fermi_level_per_eV_per_atom": 0.44, "unenhanced_sommerfeld_coefficient_mJ_per_K2_per_mol_of_atoms": 1.04, "density_g_per_cm3": 10.88, "volume_Å3_per_atom": 23.32, "magnetic_order": "none", "formation_energy_with_spin_orbit_eV_per_atom": -0.222, "band_gap_with_spin_orbit_eV": 0.0, "states_at_fermi_level_with_spin_orbit_per_eV_per_atom": 0.44, "dimensions_of_bonding": 3, "is_polar": false, "nearest_neighbours_Å": {"Pt–Sb": 2.71, "Au–Sb": 2.73, "Pt–Sn": 2.76}, "neighbours": {"Pt": "2 Sb at 2.71 Å, 4 Sn at 2.76 Å and 2 Au at 2.93 Å", "Au": "3 Sb (2 at 2.73 and 1 at 2.95 Å), 3 Sn (1 at 2.76 and 2 at 2.91 Å) and 1 Pt at 2.93 Å", "Sn": "2 Pt at 2.76 Å, 3 Au (1 at 2.76 and 2 at 2.91 Å), 1 Sn at 3.47 Å and 3 Sb (2 at 3.58 and 1 at 3.64 Å)", "Sb": "1 Pt at 2.71 Å, 3 Au (2 at 2.73 and 1 at 2.95 Å), 1 Sb at 3.05 Å and 3 Sn (2 at 3.58 and 1 at 3.64 Å)"}, "shortest_distances_of_other_pairs_Å": {"Au–Au": 3.96}, "lowest_mixture_of_other_formulas": [{"formula": "AuSn", "space_group": "P6_3/mmc", "share_of_atoms": 0.571, "formation_energy_eV_per_atom": -0.13, "structure_is_from": "the Materials Project"}, {"formula": "PtSb2", "space_group": "Pa-3", "share_of_atoms": 0.429, "formation_energy_eV_per_atom": -0.53, "structure_is_from": "the Materials Project"}], "energy_above_that_mixture_meV_per_atom": 77}, "notes_on_the_results": {"notes": ["The formation energy is relative to fcc Pt, fcc Au, grey Sn and rhombohedral Sb.", "No lower state came from starting with parallel spins."]}, "run_times": {"relaxation_and_ground_state": ["The learned potential PET-MAD, first guess at the structure, which DFT may not use (7 atoms): 14 s on 4 vCPUs (AMD EPYC).", "r²SCAN single point, 4 runs (7 atoms): from 11 s (192 k-points, light settings) to 18 s (192 k-points, spin-polarised, light settings) on 4 vCPUs (AMD EPYC), summing to 56 s.", "r²SCAN single point (7 atoms, 576 k-points): 11 s on 16 vCPUs (AMD EPYC).", "r²SCAN relaxation (7 atoms, 270 k-points, 6 steps): 16 s on 16 vCPUs (AMD EPYC).", "r²SCAN single point with band energies (7 atoms, 288 k-points, bands at 372 k-points): 17 s on 16 vCPUs (AMD EPYC).", "r²SCAN single point with density of states (7 atoms, 135 k-points, 1,080-point k-mesh for the density of states): 10 s on 16 vCPUs (AMD EPYC).", "r²SCAN+SOC single point with density of states (7 atoms, 135 k-points, 1,080-point k-mesh for the density of states): 36 s on 16 vCPUs (AMD EPYC).", "Together these used 29 vCPU-minutes."]}}